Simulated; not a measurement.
{"formula": "GeSb4Te7", "space_group": "P-3m1", "property": "barrier to an ion's migration", "of": {"ion": "Ge", "charge": 2, "mechanism": "vacancy", "path": "the easiest"}, "method": {"name": "HSE06 in a supercell, on paths from nudged elastic bands in the learned potential PET-MAD", "program": "The DFT code, with UPET 0.3.1 and ASE 3.30 for the paths", "known_error": "In our tests on 21 barriers of charged defects in insulators, nearly all of them vacancies, HSE06 missed the measured one by 0.16 eV on average and was too low in 17, where r²SCAN missed by 0.13 eV."}, "notes": ["The barrier is the least energy, above the lowest form of one isolated vacancy, at which the hops that were found join into an endless path. The energy to make the vacancy, its binding to other defects, and zero-point motion are left out.", "The potential's own values and the size corrections come from structures that the learned potential PET-MAD relaxed and DFT didn't. The potential was trained on r²SCAN, and has no notion of charge.", "Each energy has its own size correction, for the strain between the defect and its periodic copies, which the potential finds in a cell of 324 atoms. By a sum over point charges, the charge's interaction with its copies makes the barrier too high by about 0.6 eV divided by the static permittivity, which wasn't calculated.", "HSE06 samples the supercell's whole zone with a mesh of 4 k-points.", "The search follows a limited number of forms and hops, and can miss a lower path.", "Fixed settings of the search for hops, unless a run says otherwise: BFGS relaxes the defect's forms to 0.015 eV/Å or for 150 steps, whichever comes first. A band starts with 5 to 9 images between its ends, and has springs of 1 eV/Å² and the improved tangent. FIRE moves it to 0.3 eV/Å or for 25 steps, and then, with its top image climbing and looser limits for the others, to 0.04 eV/Å or for 80 steps. A band that passes a resting place is split there. A top image that hasn't settled is then moved on its own, by BFGS. A hop is given up if its ends relax to other places, if over 0.12 eV/Å is left on its top image, or if an atom jumps over 2.2 Å between images. In a larger cell BFGS relaxes each form and saddle to 0.01 eV/Å or for 110 steps, with a saddle kept from moving along its band. Any band still running 120 minutes into the search is stopped, and so is any relaxation at 180 minutes.", "Fixed settings of DFT's correction of a hop: it takes up to 10 quasi-Newton steps, which start from the potential's force constants and move no atom over 0.2 Å. They end once the next is predicted to change the energy by under 0.02 eV, or 0.06 after the last that is allowed, and that change is added. A saddle whose first forces reach 0.15 eV/Å (rms) is also tested by a step off it, if any step is left. HSE06 takes its own such steps after the semilocal functional's, from that one's geometry and force constants wherever it has settled the cell.", "The values leave out spin–orbit coupling.", "The remaining notes are on the crystal's structure and ground state.", "Without spin–orbit coupling, a narrow gap in r²SCAN+rVV10 of a compound of Sb, Te, Hg or Tl can be too wide as well as too narrow.", "With spin–orbit coupling a gap in r²SCAN+rVV10 is usually too narrow, so it needn't be nearer the real one than the gap without."], "caution": "Some of these results are doubtful; see the notes after them.", "values": {"barrier_eV": 1.56, "path_crosses_the_crystal": "in the ab plane", "hops_calculated_in_DFT": [{"between": "two Ge sites", "length_Å": 4.27, "direction": "along a", "saddle_above_the_lowest_form_eV": 1.56}], "neighbours_of_the_moving_ion": {"at_the_limiting_saddle": "4 Te at 2.72 to 3.10 Å and 1 Sb at 3.47 Å", "nearest_other_atom_there": "Ge at 3.37 Å", "nearest_Te_there_had_they_not_moved": "2.31 to 3.53 Å", "nearest_Te_when_it_is_on_its_lattice_site": "6 at 2.98 Å"}, "size_correction_in_the_barrier_eV": 0.1, "by_the_learned_potential_alone": {"barrier_eV": 1.59, "energies_along_the_limiting_hop_without_size_correction_eV": [0.0, 0.17, 0.84, 1.5, 1.3, 1.22, 1.31, 1.48, 0.83, 0.17, 0.0], "limiting_hop_bows_by_Å": 1.1}}, "structure": {"cell": {"a": 4.27, "c": 24.055}, "sites": [["Ge", "1a", 0, 0, 0], ["Sb", "2d", "1/3", "2/3", 0.1528], ["Sb", "2d", "1/3", "2/3", 0.4176], ["Te", "1b", 0, 0, 0.5], ["Te", "2c", 0, 0, 0.2234], ["Te", "2d", "1/3", "2/3", 0.6533], ["Te", "2d", "1/3", "2/3", 0.9304]], "relaxed_in": "r²SCAN+rVV10", "starting_structure": "a calculated one from the Materials Project"}, "ground_state": {"method": "r²SCAN+rVV10", "program": "dft", "energy_above_hull_meV_per_atom": 2, "magnetic_order": "none"}, "notes_on_the_results": {"notes": ["The supercell has 108 atoms and repeats every 12.8 Å, with the crystal's lattice held. The vacancy is made by removing Ge²⁺, against a uniform background charge, so no polaron goes with it. The lattice is r²SCAN+rVV10's, and HSE06's own could give another barrier. Nothing is added to HSE06 for the dispersion forces that the ground state's method has. The potential has no notion of charge, so its own energies may be those of another charge.", "In the potential, and before any correction for the cell's size, the limiting hop has a resting place on the way, 0.28 eV below the saddle.", "For comparison, r²SCAN+rVV10 by the DFT code puts the limiting saddle 1.63 eV above the same form of the vacancy, with the same correction for the cell's size, where HSE06 has 1.57.", "On the vacancy as r²SCAN+rVV10 had relaxed it, HSE06 found forces of 0.11 eV/Å (rms), and took 1 step, which moved atoms by up to 0.04 Å. On the saddle as r²SCAN+rVV10 had relaxed it, HSE06 found forces of 0.11 eV/Å (rms), and took 1 step, which moved atoms by up to 0.06 Å.", "To the potential this lattice is squeezed, with a mean pressure of 1.0 GPa, which can shift its own values.", "In the supercell the potential has 1.50 eV for the saddle that limits its own easiest path, and on the same structures, with no atom moved, a second potential, PET-OMat, has 1.35 eV."]}, "run_times": {"this_property": ["HSE06 single point (12 atoms, 25 k-points): 18 s on 16 vCPUs (AMD EPYC).", "HSE06 single point, 4 runs (107 atoms, 4 k-points, charged cell): 5.5 to 11 min each on 32 vCPUs, summing to 34 min.", "r²SCAN+rVV10 single point (12 atoms, 25 k-points): 9 s on 4 vCPUs (Intel Xeon).", "r²SCAN+rVV10 single point, 5 runs (107 atoms, 4 k-points, charged cell): 50 to 74 s each on 16 vCPUs, summing to 5.3 min.", "The learned potential PET-MAD, relaxations and nudged elastic bands for a vacancy's hops (107 atoms, at least 1 path, minima and saddles relaxed again with 323 atoms): 15 min on 16 vCPUs (AMD EPYC).", "The learned potential PET-MAD, finite-difference Hessian to precondition DFT's steps, 2 runs (107 atoms): 2.2 min each on 4 vCPUs (AMD EPYC).", "Together these used 24 vCPU-hours."]}}